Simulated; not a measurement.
{"formula": "YCo2Ge2", "space_group": "I4/mmm", "property": "surface energy and work function", "of": {"face": "(1 0 1)", "terminations": ["Y, with Co at 0.93 Å beneath it as cut", "Co, with Ge at 0.44 Å beneath it as cut"]}, "method": {"name": "r²SCAN on a slab", "program": "dft", "known_error": "In our r²SCAN tests on four faces of Fe and Ni, work functions were 0.25 to 1.0 eV too low, and Fe's mean surface energy matched measurement; other magnets' are untested."}, "notes": ["Those differ slightly, which adds to the error of any difference between the runs, and can by itself fail a check.", "The slab was started in the crystal's magnetic order, and no other was tried at the face.", "The surface stress is rough: in our test on one face of a metal, it went from 0.8 to 1.9 N/m with the mesh and the thickness.", "The moments are sizes, for each element's outermost atoms, however deep those lie. Each is within a sphere whose radius is about 0.4 of its atom's shortest bond, so a change in that bond at the face changes the value by that alone.", "The slab's two sides differ, so its energy and stress are their means, and any pair of numbers is in the order of the terminations.", "The slab is bare and stoichiometric. A learned potential (PET-OMat) chose its cut and starting positions, from which r²SCAN relaxed it, with its middle held. A reconstruction may have been missed, and no other thickness was tried.", "The remaining notes are on the crystal's structure and ground state.", "r²SCAN can give a metal moments that are too large, or that the real one lacks, and can choose the wrong order."], "caution": "The crystal's structure or ground state is in some doubt; see the notes after the results.", "values": {"mean_surface_energy_J_per_m2": 1.85, "work_function_eV": [2.68, 4.62], "mean_tensile_surface_stress_averaged_over_directions_N_per_m": 0.2, "outer_atoms_move_out_from_slab_middle_A": [{"Y": -0.27}, {"Co": -0.28}], "moment_within_spheres_of_topmost_atoms_μB": [{"Co": 1.12}, {"Co": 1.65}], "their_moment_within_spheres_in_the_crystal_μB": [{"Co": 0.92}, {"Co": 0.92}]}, "structure": {"cell": {"a": 4.003, "c": 9.853}, "sites": [["Y", "2a", 0, 0, 0], ["Co", "4d", 0, 0.5, 0.25], ["Ge", "4e", 0, 0, 0.3694]], "relaxed_in": "r²SCAN", "starting_structure": "a calculated one from the Materials Project", "slab": {"atoms": 30, "thickness_A": 11.1, "surface_cell": {"a": 5.67, "b": 8.01, "gamma": 69.8}}}, "ground_state": {"method": "r²SCAN", "program": "dft", "energy_above_hull_meV_per_atom": 0, "magnetic_order": "antiferromagnetic"}, "notes_on_the_results": {"notes": ["The cut breaks 18.8 Y–Co (3.17 Å), 18.8 Y–Ge (3.08 to 3.14 Å), 9.4 Co–Co (2.80 to 2.86 Å) and 9.4 Co–Ge (2.32 Å) bonds per nm², for the two new faces together.", "Another cut of this face gives 1.81 J/m².", "The remaining notes are on the crystal's structure and ground state.", "In its magnetic order, a distortion strains the crystal by up to 1.1%, which is averaged out in the structure that is given."]}, "run_times": {"this_property": ["The learned potential PET-OMat, first guess at the structure, which DFT may not use (10 atoms): 11 s on 4 vCPUs (AMD EPYC).", "The learned potential PET-OMat, screening and relaxations of candidate slabs, 3 runs (at most 96 atoms): from 39 s (1 face) to 2.7 min (12 faces) on 16 vCPUs, summing to 4.2 min.", "r²SCAN relaxation in a fixed cell, 4 runs (spin-polarised, cell with vacuum): from 1.8 min (30 atoms, 49 k-points, 4 steps) to 10 min (30 atoms, 35 k-points, 7 steps) on 16 vCPUs, summing to 23 min.", "r²SCAN single point (30 atoms, 100 k-points, spin-polarised, cell with vacuum): 15 min on 16 vCPUs (AMD EPYC).", "r²SCAN single point (60 atoms, 35 k-points, spin-polarised, cell with vacuum): 15 min on 32 vCPUs (AMD EPYC).", "r²SCAN single point, 2 runs (10 atoms, spin-polarised): 3.5 min (1,400 k-points) and 7.0 min (1,274 k-points) on 4 vCPUs (Intel Xeon).", "r²SCAN single point, 5 runs (spin-polarised): from 74 s (20 atoms, 700 k-points) to 4.3 min (60 atoms, 50 k-points, cell with vacuum) on 16 vCPUs (AMD EPYC), summing to 12 min.", "r²SCAN single point (30 atoms, 70 k-points, spin-polarised, cell with vacuum): 10 s on one H100 GPU.", "r²SCAN relaxation in a fixed cell (60 atoms, 20 k-points, spin-polarised, cell with vacuum, 6 steps): 1.7 h on 16 vCPUs (AMD EPYC).", "Together these used 51 vCPU-hours and 10 s of an H100.", "These runs were for 5 cuts of its faces together."]}}